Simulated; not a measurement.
{"formula": "RhInSn", "space_group": "I4/mmm", "property": "electric field gradients and quadrupole couplings", "method": {"name": "r²SCAN", "program": "dft", "known_error": "In our tests on 74 crystals, 83 quadrupole couplings of various elements lay typically 10% from the measured ones, and within 25% four times in five, though small ones can be far off."}, "notes": ["The gradients are for atoms at rest. Vzz is the tensor's principal value of largest size. A coupling is the size of eQVzz/h, for the isotope's tabulated quadrupole moment Q (Stone, IAEA, INDC(NDS)-0833, 2021).", "Spin–orbit coupling is left out, which can move the gradients at and beside In and Sn. In our tests it moved some heavy elements' by next to nothing, and Bi's in Bi₂Se₃ by over half."], "caution": "Some of these results are doubtful; see the notes after them.", "values": {"sites": {"Rh": {"Vzz_1e21_V_per_m2": -2.35, "asymmetry": 0.0}, "In": {"Vzz_1e21_V_per_m2": 22.8, "asymmetry": 0.83, "Vzz_axis": "at right angles to c", "isotope": "115In", "quadrupole_coupling_size_MHz": 425, "highest_NQR_line_MHz": 66.7}, "Sn": {"Vzz_1e21_V_per_m2": -6.66, "asymmetry": 0.0}}}, "structure": {"cell": {"a": 4.459, "c": 12.743}, "sites": [["Rh", "4e", 0, 0, 0.1238], ["In", "4c", 0, 0.5, 0], ["Sn", "4d", 0, 0.5, 0.25]], "relaxed_in": "r²SCAN", "starting_structure": "a calculated one, made by putting other elements into a structure from the Materials Project or the Crystallography Open Database and relaxing it with the learned potential PET-OMat"}, "ground_state": {"method": "r²SCAN", "program": "dft", "energy_above_hull_meV_per_atom": 48, "magnetic_order": "none"}, "notes_on_the_results": {"notes": ["By Löwdin's projections, In's p orbital along the axis of Vzz holds 0.53 electrons, and the two across it 0.75 each on average. These counts move charge from anions to cations, so they compare only between sites with like neighbours, and to about 0.03 electron. In our tests such counts followed large changes of a gradient, but not always those of about 10%.", "At Rh and Sn, a coarser mesh of k-points may change the gradient by up to a quarter, or by 0.04 × 10²¹ V/m² where it is small.", "Where the asymmetry is near 1, Vzz's sign and axis say little."]}, "run_times": {"this_property": ["r²SCAN single point with electric field gradients (6 atoms, 3,200 k-points): 9 s on 16 vCPUs (AMD EPYC).", "r²SCAN single point with electric field gradients (6 atoms, 1,600 k-points): 14 s on 4 vCPUs (AMD EPYC).", "r²SCAN single point (6 atoms, 800 k-points): 11 s on 4 vCPUs (AMD EPYC).", "Together these used 4.1 vCPU-minutes."]}}